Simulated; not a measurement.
{"formula": "Sr3WO6", "space_group": "R-3", "property": "dielectric response", "method": {"name": "r²SCAN perturbation theory, at 0 K", "program": "dft", "known_error": "In our tests against measurements, in r²SCAN, electronic permittivities under 5, in transition metals' compounds, were typically 10% off (4 crystals), and static ones under 20 were 4% off (85, mostly measured at room temperature)."}, "notes": ["The indices and the reflectance, at normal incidence, hold well below the gap and above the vibrations, and the polarisability is by Clausius and Mossotti's relation. A single permittivity is a mean over directions, and the single index and the reflectance follow from the mean electronic permittivity. The principal indices are listed lowest first, and the birefringence is their spread.", "Tensors have x along a and y in the plane of a and b, and a Born tensor is that of the atom at its site's listed position, with a row for each direction of the field. An element's sites are numbered in the structure's order.", "The listed frequencies are harmonic, at Γ and transverse, with each degenerate set given once. Stability away from Γ wasn't calculated.", "The values leave out spin–orbit coupling.", "The remaining notes are on the crystal's structure and ground state.", "In a wide-gap oxide of Ti, V, Nb, Ta, Mo or W, the gap in r²SCAN is typically 0 to 15% below the measured edge of absorption, by our tests."], "structure": {"cell": {"a": 9.828, "c": 11.479}, "sites": [["Sr", "18f", 0.0403, 0.2696, 0.2061], ["W", "3a", 0, 0, 0], ["W", "3b", 0, 0, 0.5], ["O", "18f", 0.0256, 0.1707, 0.9013], ["O", "18f", 0.0259, 0.1764, 0.4071]], "relaxed_in": "r²SCAN", "starting_structure": "a calculated one from the Alexandria database"}, "values": {"static_permittivity": 12.9, "electronic_permittivity": 3.62, "ionic_permittivity": 9.33, "refractive_index": 1.9, "principal_refractive_indices": [1.877, 1.915, 1.915], "birefringence": 0.038, "reflectance_below_the_gap": 0.097, "electronic_polarisability_Å3_per_formula_unit": 17.8, "static_permittivity_tensor": [[13.5, 0, 0], [0, 13.5, 0], [0, 0, 11.9]], "electronic_permittivity_tensor": [[3.67, 0, 0], [0, 3.67, 0], [0, 0, 3.52]], "born_charges_e": [{"site": "Sr", "mean": 2.51, "tensor": [[2.32, -0.08, -0.14], [-0.03, 2.8, -0.06], [-0.33, 0.09, 2.42]]}, {"site": "W1", "mean": 6.89, "tensor": [[6.6, 0.04, 0], [-0.04, 6.6, 0], [0, 0, 7.47]]}, {"site": "W2", "mean": 7.0, "tensor": [[7.56, 0.17, 0], [-0.17, 7.56, 0], [0, 0, 5.88]]}, {"site": "O1", "mean": -2.41, "tensor": [[-1.93, 0.49, -0.48], [0.51, -2.98, 1.09], [-0.49, 1.15, -2.32]]}, {"site": "O2", "mean": -2.42, "tensor": [[-1.77, 0.54, -0.4], [0.55, -3.15, 1.08], [-0.33, 1.02, -2.33]]}], "infrared_active_frequencies_cm-1": [84, 86, 111, 135, 163, 173, 191, 192, 269, 299, 303, 311, 334, 338, 399, 405, 493, 524, 538, 550], "permittivity_that_each_adds": [0.06, 0.03, 0.3, 0.03, 0.24, 1.3, 0.74, 0.79, 0.1, 0.06, 0.06, 0.06, 1.1, 3.05, 0.02, 0.08, 0.19, 0.69, 0.3, 0.11], "other_optical_frequencies_cm-1": [124, 126, 135, 157, 183, 192, 220, 233, 236, 280, 418, 426, 427, 455, 555, 613, 773, 785], "highest_polar_longitudinal_frequency_cm-1": 682}, "ground_state": {"method": "r²SCAN", "program": "dft", "energy_above_hull_meV_per_atom": 22, "magnetic_order": "none"}, "notes_on_the_results": {"notes": ["Of the 9.33 that the ions add to the mean permittivity, 3.05 comes from the vibration at 338 cm⁻¹ (kinetic energy 71% O and 25% W), 1.30 from that at 173 cm⁻¹ (56% Sr, 23% W and 21% O) and 1.10 from that at 334 cm⁻¹ (69% O and 26% W). The lowest vibration that adds 0.1 or more is at 111 cm⁻¹ (62% Sr and 29% W), and adds 0.30. The polar vibrations' mean frequency, weighted by what each adds and taken over inverse squares, is 236 cm⁻¹. That leaves out those under 111 cm⁻¹, which together add only 0.08.", "The lowest optical vibration's kinetic energy is 61% Sr, 28% W and 10% O, and the highest one's 100% O.", "The structure's symmetry forbids piezoelectricity.", "The remaining notes are on the crystal's structure and ground state.", "The crystal lies 22 meV per atom above another structure of this formula, one from the Materials Project in space group P1."]}, "run_times": {"this_property": ["r²SCAN DFPT Γ-point phonons, permittivity and Born charges with their ground state (20 atoms, 32 k-points, further k-points of its own for the field's response): 34 s on 16 vCPUs (AMD EPYC)."]}}